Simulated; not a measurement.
{"formula": "YRuSi3", "space_group": "I4mm", "property": "optical response and colour of a metal", "method": {"name": "r²SCAN", "program": "dft", "known_error": "In our tests on 21 metals, its reflectance near 633 nm missed the measured one by 4 percentage points in the median, but by 19 to 28 in copper, TiN and AuAl₂, and in an earlier test by 38 in VN."}, "notes": ["The spectrum is that of independent particles, without local fields or spin–orbit coupling. The free electrons' damping isn't calculated, but taken as 0.1 eV. The transitions between bands are smeared by 0.1 eV, and their lifetimes, which would smooth peaks and dips, are left out.", "A reflectance is a flat surface's at normal incidence, and the colour is that of its mirror reflection in daylight. They and ε are means over polarisations. The film is free-standing and has that mean ε, and the sunlight is AM1.5G. The sphere is far smaller than the wavelength, and a value for a range is a mean over photon energy.", "The lowest plasmon is taken as the first energy at which ε₁ rises through zero with an ε₂ under 2, or under 5 if that zero is sharp. The strongest peak of energy loss can lie far higher. Over 8 eV ε₁ often grazes zero, so the plasmon can be many eV wide, and another zero could have counted. Its energy hasn't been tested against measurement."], "values": {"unscreened_plasma_energy_of_free_electrons_eV": 4.42, "least_unscreened_plasma_energy_over_polarisations_eV": 4.0, "polarisation_of_plasmon_and_onset": "along c", "lowest_plasmon_eV": 18.05, "interband_onset_eV": null, "reflectance_percent": {"450 nm": 54, "550 nm": 54, "633 nm": 56, "650 nm": 56}, "permittivity_at_633_nm": {"ε1": -0.32, "ε2": 26}, "interband_ε2": {"0.5 eV": 18, "0.75 eV": 21, "1 eV": 43, "1.25 eV": 25, "1.5 eV": 31, "2 eV": 24, "3 eV": 15, "5 eV": 11}, "plasmonic_quality_−ε1/ε2_at_633_nm": 0.01, "colour_CIELAB": {"L*": 79, "a*": 0, "b*": 1, "C*": 1}, "sunlight_absorbed_by_an_opaque_piece_percent": 43, "daylight_through_a_10_nm_film_percent": 20, "width_of_hyperbolic_range_eV": 0.0, "absorption_of_a_small_sphere_in_water_um2_per_um3": {"400 to 700 nm": 13, "700 to 1350 nm": 4.5}, "mean_interband_ε2_from_800_to_2500_nm": 28}, "structure": {"cell": {"a": 4.139, "c": 9.894}, "sites": [["Y", "2a", 0, 0, 0], ["Ru", "2a", 0, 0, 0.3425], ["Si", "2a", 0, 0, 0.576], ["Si", "4b", 0, 0.5, 0.2344]], "relaxed_in": "r²SCAN", "starting_structure": "a calculated one from the Alexandria database"}, "ground_state": {"method": "r²SCAN", "program": "dft", "energy_above_hull_meV_per_atom": 37, "magnetic_order": "none"}, "notes_on_the_results": {"notes": ["The free electrons' plasma energy is 4.42 eV (4.0 across c and 5.2 along c). The plasmon is given for light polarised along c, where the crystal conducts best. That polarisation's ε₁ first rises through zero at 0.83 eV, but with an ε₂ of 31 that is too damped to count as a plasmon. The lowest zero that is sharp, or has little loss, is the plasmon at 18.05 eV.", "Up to 8 eV, the mean ε₂ of the transitions between bands has local peaks of 43 at 1.0 eV and 34 at 1.6 eV. For light polarised along c, the ε₂ of the transitions between bands is already over 1 at 0.3 eV, the lowest energy that is looked at, so no onset is given. A clear window, in which it stays under 1 just above the plasmon, is looked for only where the plasmon lies under 5 eV.", "At 633 nm, by axis, ε is −1.8 + 31i across c and 2.7 + 14i along c. Depending on the polarisation, it reflects 62% across c and 45% along c, a contrast of 17 points.", "The absorption of a small sphere of it in water has no strong, clear peak between 0.5 and 5 eV, but rises to 43 μm² per μm³ by 5 eV. The sphere's plasmon needs ε₁ near −3.5 and a small ε₂.", "From 1.84 eV to 3.77 eV, ε₁ is negative for one polarisation and positive for another, and that is the widest of several such stretches. But to count as hyperbolic it has to be larger in size than ε₂ in both, and no such range is 0.05 eV wide. Within that stretch it comes nearest at 2.92 eV, where ε is −4.5 + 16i across c and 3.7 + 14i along c."]}, "run_times": {"this_property": ["r²SCAN single point with independent-particle optics (5 atoms, 864 k-points, 57 bands, k·p interpolation between the k-points): 40 s on 4 vCPUs (AMD EPYC)."]}}